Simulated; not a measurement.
{"formula": "MgSnSb2", "space_group": "I-42d", "property": "point defect", "of": {"defect": "Mg vacancy"}, "method": {"name": "HSE06 supercell at one k-point, with the atoms held where r²SCAN+rVV10 left them after a search in PBEsol, and corrected for its size", "program": "VASP 6.6.1, with our DFT code for the band gap and the permittivities, and pydefect 0.10.1 for the correction", "known_error": "This sort of defect wasn't checked systematically, but donors' levels deeper than 0.1 eV were 0.3 eV from measured ones on average, and anion vacancies' 0.5 eV."}, "notes": ["Charges from +2 to −2 were calculated, in a supercell of 48 atoms whose images lie 12.2 Å apart. There, at one mean-value k-point, away from Γ, VASP relaxed 23 defect structures with PBEsol, and then, with r²SCAN+rVV10, the best at each charge that the defect held. A relaxation stops, often at its first step in the second functional, once it is predicted to gain under 4 meV more in the first or 8 meV in the second, and that gain is counted. One that runs out of steps may have up to 50 meV left. The size correction (after Kumagai and Oba) uses a static permittivity of 13.3 to 14.1 by axis.", "The remaining notes are on the crystal's structure and ground state.", "Without spin–orbit coupling, a narrow gap in r²SCAN+rVV10 of a compound of Sb, Te, Hg or Tl can be too wide as well as too narrow.", "With spin–orbit coupling a gap in r²SCAN+rVV10 is usually too narrow, so it needn't be nearer the real one than the gap without."], "caution": "Some of these results are doubtful; see the notes after them.", "structure": {"cell": {"a": 6.538, "c": 12.842}, "sites": [["Mg", "4a", 0, 0, 0], ["Sn", "4b", 0, 0, 0.5], ["Sb", "8d", 0.249, 0.25, 0.125]], "relaxed_in": "r²SCAN+rVV10", "starting_structure": "a calculated one, made by putting other elements into a structure from the Materials Project or the Crystallography Open Database and relaxing it with the learned potential PET-OMat"}, "values": {"host_band_gap_eV": 1.02, "stable_charges": [0, -2], "further_charges_may_be_stable": true, "transition_levels": [{"charges": "0/-2", "above_valence_band_eV": 0.45, "below_conduction_band_eV": 0.57}]}, "ground_state": {"method": "r²SCAN+rVV10", "program": "our DFT code", "energy_above_hull_meV_per_atom": 22, "magnetic_order": "none"}, "notes_on_the_results": {"notes": ["VASP then ran HSE06 on four of the defect's structures and on the perfect cell, with the atoms held. Those are the states that were stable in r²SCAN or might become so, and the hybrid hasn't tested any other charge. The valence-band top is the perfect cell's highest level, moved by r²SCAN's step from its k-point to the true top, and the gap of 1.0 eV is HSE06's by our DFT code. These values leave out spin–orbit coupling, which narrows the ground state's gap by 0.18 eV.", "A carrier is widely spread in the hybrid. In so small a cell its exchange with itself and the size correction then make its level too deep, so that isn't settled.", "A charge of +1 or +2 isn't counted, since its last carriers are probably the band's own, which only so small a cell holds near the defect.", "As the Fermi level rises through the gap, the defect's charge seems to go from +2 to +1, then 0, then −2. (+2/+1) isn't settled, and came out 0.01 eV above the valence-band top and 1.02 eV below the conduction-band bottom. (+1/0) isn't settled, and came out 0.16 eV above the valence-band top and 0.87 eV below the conduction-band bottom. (0/−2) lies 0.45 eV above the valence-band top and 0.57 eV below the conduction-band bottom. It takes more than one electron at once (negative U), and there the charge −1 lies 0.37 eV higher by a hydrogen-like estimate.", "Counting from the valence-band top, the study from r²SCAN+rVV10's energies, in the same gap, has (0/−2) at 0.34 eV.", "At a charge of −2, its 4 nearest Sb (at first 2.81 Å away) move about 0.4 Å inwards. At a charge of 0, one Sb atom nearby moves 2.5 Å, into the empty site, and then has 3 Sb at 2.92 Å. At a charge of +1, with one unpaired electron and 59% of the atoms' spin on two Sn and two Sb, one Sb atom nearby moves 2.5 Å, into the empty site, and then has 3 Sb at 2.90 to 2.93 Å. At a charge of +2, one Sb atom nearby moves 2.5 Å, into the empty site, and then has 3 Sb at 2.88 to 2.93 Å.", "At a charge of +2 and +1 a carrier has a wide orbital, which in so small a cell gains up to 0.08 eV too much by exchange with itself, so it may be bound that much less.", "At a charge of 0 or above, the vacancy's holes can bond the anions around it in many ways. So further starting structures brought those anions together, or moved one towards the empty site. The most promising new structures, if any, were also relaxed in r²SCAN+rVV10, and count where it finds them clearly lower. A still lower one isn't ruled out. That near the valence-band top, and at so high a charge, (+2/+1) may not lie in the gap at all, given the error of the correction for the cell's size.", "At a charge of 0, +1 and +2 it has in effect become Sb on Mg's site beside a vacancy of Sb. No barrier to that change was calculated, so a plain vacancy may persist, with other levels. Only the nearest neighbours are listed, so longer bonds may be left out."]}, "run_times": {"this_property": ["Our DFT code, r²SCAN single point, 2 runs (8 atoms): 6 s (32 k-points) and 10 s (147 k-points) on 4 vCPUs.", "Our DFT code, r²SCAN single point with band energies, 3 runs (8 atoms, 75 k-points): from 5 s (bands at 4 k-points) to 23 s (bands at 61 k-points) on 4 vCPUs, summing to 37 s.", "Our DFT code, HSE06 single point with band energies (8 atoms, 75 k-points, bands at 2 k-points): 45 s on 16 vCPUs (AMD EPYC).", "Our DFT code, r²SCAN DFPT Γ-point phonons, permittivity and Born charges with their ground state (8 atoms, 75 k-points, further k-points of its own for the field's response): 1.9 min on 4 vCPUs (AMD EPYC 9R45).", "pydefect, finite-size charge corrections, 21 runs: 2 to 3 s each on 4 vCPUs, summing to 46 s.", "Its runs, timed or not, include those on the perfect crystal, and the semilocal search for the defect's structures."]}}